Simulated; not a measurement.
{"conductor": "Ir (fcc)", "space_group": "Fm-3m (225)", "shape": "a free-standing (100) film", "atoms_in_the_bare_cut's_repeat": "Ir6", "cover_on_the_upper_face": "F", "nominal_thickness_nm_at_r²SCAN's_lattice": 1.16, "series": ["The (100) films of Ir (fcc), with F on the upper face", "Covers on the 1.16 nm (100) film of Ir (fcc)"], "about": "The ballistic conductance counts the channels that are open along the current, with the atoms at rest. It's the most that this perfect periodic structure could pass, with ideal contacts, and isn't a resistivity: a real line conducts far less once it's longer than a mean free path, and roughness can scatter its surface's states most.", "method": "Plane-wave PAW DFT in VASP, in r²SCAN, PBEsol, RPBE and PBEsol+SOC, at 450 eV, with the datasets F and Ir, about 13 Å of vacuum and no dipole correction. The structure is r²SCAN's, and in PBEsol and RPBE it's scaled evenly to that method's own bulk volume, without being relaxed again. PBEsol+SOC adds spin–orbit coupling to PBEsol's converged potential, without further self-consistency. The self-consistent run, which gives the work function, has a Gaussian smearing of 0.06 eV, and k-points that span 60 Å or more. In its fixed potential we took the bands and their slopes at 1388 k-points in r²SCAN, on a mesh that is 3 times as fine near the Fermi level. Our own script then continued each level linearly across its cell of that mesh, found the chemical potential at 300 K, and averaged the number of open channels over the electrons' energies. The bulk's values are calculated likewise, along the same direction. The nominal thickness is that of a layer that holds the conductor's atoms at the bulk's mean volume for an atom. The adsorption energy is over the bare film and half of a molecule of F2, at 0 K and with no zero-point energy, so a negative one binds. 1 fΩ m² is 10⁻¹⁵ Ω m², and one quantum is 77.5 µS.", "structure_found_by": "It's a flat cut through the crystal. It keeps r²SCAN's bulk lattice along its plane, in the shortest repeat. PBEsol relaxed all its atoms, both as cut and from a shaken start with no symmetry. The shaken one ended no lower, to within 4 meV, so r²SCAN then relaxed the other. Longer repeats and other packings weren't searched, so it needn't be the lowest form, and a real film might reconstruct or break up. One F atom in each 2 of those repeats was then set on the upper face at 6 places in turn, and the whole film was shaken and relaxed in PBEsol. Those ended up to 0.10 eV apart, and r²SCAN relaxed the lowest, in any symmetry that it nearly had and that cost it no energy. It did the same for the next that was over 0.02 eV higher, and this is the lower of the two. Other coverages, other orders and starts beneath the face weren't tried. The cover has one atom in every 2 repeats of the bare film, or 6.7 per nm². It's perfectly ordered, so it changes the bands but scatters nothing. Its atoms lie 3.9 Å apart, in rows that are 3.9 Å apart and run at 45° to [011] and 0° to [001]. r²SCAN's relaxation has 0.1 eV of smearing, and k-points that span 40 Å or more. With those it also tried a start with parallel moments and one with mixed signs. No moment of 0.1 μB stayed that lowers the cell by 3 meV, so the final runs start with no spin.", "tests": "Our sums gave free electrons' exact conductance within 1% in one, two and three dimensions, but they can miscount at a node or a small gap, usually upwards, unless the mesh there is very fine. Several metals' bulk conductances are within about 1% of those that a second code, our DFT code, gave by another method, and CoSi's and CuAl2's within 3%. A finer mesh moved most tested bulks' by at most about 1%. In seven films, of Cu, Ru, Mo, NiAl, MoP, CoSi and NbAs, a cutoff of 600 eV, 5 Å more vacuum, denser k-points or a finer mesh for the bands moved r²SCAN's conductance by at most 1.1%, its excess energy by 0.4% and its work function by 0.03 eV (0.7%). ", "lab_check": "The conductance hasn't been checked against measurements. The work functions missed our check, on 24 clean faces of ten elements, in films of 1.5 nm or more, against Derry, Kern and Worth's recommended values (as arXiv:1902.07811 quotes them). On average r²SCAN's were 0.28 eV (5.9%) off, PBEsol's 0.20 eV (4.2%) and RPBE's 0.41 eV (8.7%), mostly too low, where our mark was 5%. Their changes between faces were 38 to 43% off, against a mark of 35%, though about 89% had the right sign.", "results": {"r²SCAN": {"ballistic_conductance_along": {"[011]": {"in_quanta_of_2e2_over_h_per_nm_of_width": 17.5, "per_area_of_the_cross_section_per_fOhm_m2": 1.17, "the_bulk's_per_fOhm_m2": 2.01, "over_the_bulk's": 0.585, "over_the_bare_film's": 0.683, "quanta_with_the_chemical_potential_shifted_by_eV": {"-0.2": 20.4, "-0.1": 18.4, "+0.1": 17.7, "+0.2": 17.2}, "conductivity_over_the_bulk's_if_all_states_had_one_lifetime": 0.41}, "[001]": {"in_quanta_of_2e2_over_h_per_nm_of_width": 18.9, "per_area_of_the_cross_section_per_fOhm_m2": 1.27, "the_bulk's_per_fOhm_m2": 2.02, "over_the_bulk's": 0.627, "over_the_bare_film's": 0.72, "quanta_with_the_chemical_potential_shifted_by_eV": {"-0.2": 20.9, "-0.1": 19.5, "+0.1": 19.3, "+0.2": 18.5}, "conductivity_over_the_bulk's_if_all_states_had_one_lifetime": 0.412}}, "density_of_states_at_the_chemical_potential_per_eV_and_atom_of_the_conductor": 0.883, "the_bulk's_density_of_states": 0.876, "mean_of_the_two_faces'_work_functions_eV": 6.04, "adsorption_energy_eV_per_atom": -2.82}, "PBEsol": {"lengths_scaled_by": 0.9951, "ballistic_conductance_along": {"[011]": {"in_quanta_of_2e2_over_h_per_nm_of_width": 17.5, "per_area_of_the_cross_section_per_fOhm_m2": 1.18, "the_bulk's_per_fOhm_m2": 2.04, "over_the_bulk's": 0.577, "over_the_bare_film's": 0.681, "quanta_with_the_chemical_potential_shifted_by_eV": {"-0.2": 20.9, "-0.1": 18.6, "+0.1": 17.9, "+0.2": 17.6}, "conductivity_over_the_bulk's_if_all_states_had_one_lifetime": 0.395}, "[001]": {"in_quanta_of_2e2_over_h_per_nm_of_width": 18.9, "per_area_of_the_cross_section_per_fOhm_m2": 1.27, "the_bulk's_per_fOhm_m2": 2.06, "over_the_bulk's": 0.617, "over_the_bare_film's": 0.716, "quanta_with_the_chemical_potential_shifted_by_eV": {"-0.2": 21.4, "-0.1": 19.7, "+0.1": 19.2, "+0.2": 18.7}, "conductivity_over_the_bulk's_if_all_states_had_one_lifetime": 0.398}}, "density_of_states_at_the_chemical_potential_per_eV_and_atom_of_the_conductor": 0.9, "the_bulk's_density_of_states": 0.895, "mean_of_the_two_faces'_work_functions_eV": 5.97, "adsorption_energy_eV_per_atom": -2.66}, "RPBE": {"lengths_scaled_by": 1.0091, "ballistic_conductance_along": {"[011]": {"in_quanta_of_2e2_over_h_per_nm_of_width": 17.4, "per_area_of_the_cross_section_per_fOhm_m2": 1.16, "the_bulk's_per_fOhm_m2": 1.99, "over_the_bulk's": 0.58, "over_the_bare_film's": 0.683, "quanta_with_the_chemical_potential_shifted_by_eV": {"-0.2": 20.7, "-0.1": 18.6, "+0.1": 17.6, "+0.2": 17.4}, "conductivity_over_the_bulk's_if_all_states_had_one_lifetime": 0.4}, "[001]": {"in_quanta_of_2e2_over_h_per_nm_of_width": 18.8, "per_area_of_the_cross_section_per_fOhm_m2": 1.25, "the_bulk's_per_fOhm_m2": 2.01, "over_the_bulk's": 0.622, "over_the_bare_film's": 0.719, "quanta_with_the_chemical_potential_shifted_by_eV": {"-0.2": 21.2, "-0.1": 19.7, "+0.1": 19.1, "+0.2": 18.7}, "conductivity_over_the_bulk's_if_all_states_had_one_lifetime": 0.403}}, "density_of_states_at_the_chemical_potential_per_eV_and_atom_of_the_conductor": 0.973, "the_bulk's_density_of_states": 0.967, "mean_of_the_two_faces'_work_functions_eV": 5.78, "adsorption_energy_eV_per_atom": -2.35}, "PBEsol+SOC": {"lengths_scaled_by": 0.9951, "ballistic_conductance_along": {"[011]": {"in_quanta_of_2e2_over_h_per_nm_of_width": 16.1, "per_area_of_the_cross_section_per_fOhm_m2": 1.09, "the_bulk's_per_fOhm_m2": 1.94, "over_the_bulk's": 0.56, "over_the_bare_film's": 0.751, "quanta_with_the_chemical_potential_shifted_by_eV": {"-0.2": 18.6, "-0.1": 17.2, "+0.1": 16.5, "+0.2": 16.5}, "conductivity_over_the_bulk's_if_all_states_had_one_lifetime": 0.355}, "[001]": {"in_quanta_of_2e2_over_h_per_nm_of_width": 17.2, "per_area_of_the_cross_section_per_fOhm_m2": 1.16, "the_bulk's_per_fOhm_m2": 1.95, "over_the_bulk's": 0.595, "over_the_bare_film's": 0.762, "quanta_with_the_chemical_potential_shifted_by_eV": {"-0.2": 18.9, "-0.1": 17.9, "+0.1": 17.6, "+0.2": 17.3}, "conductivity_over_the_bulk's_if_all_states_had_one_lifetime": 0.361}}, "density_of_states_at_the_chemical_potential_per_eV_and_atom_of_the_conductor": 0.953, "the_bulk's_density_of_states": 0.91}}, "agreement_on_the_conductance_per_area": {"[011]": {"range_across_methods_as_percent_of_their_mean": 8, "it_is": "below the bulk's in every method"}, "[001]": {"range_across_methods_as_percent_of_their_mean": 9, "it_is": "below the bulk's in every method"}}, "inside_the_film": {"about": "In r²SCAN. The shares of the conductance along [011] weigh each state by its projections on the atoms' spheres, which favour d orbitals.", "layers": 6, "spacings_of_the_top_layers_in_the_bulk_and_here_A": [[1.926, 1.858], [1.926, 1.929], [1.926, 1.939]], "the_cover": {"atoms_per_nm2": 6.7, "height_over_the_conductor's_highest_atom_A": 1.56, "bonds_within_1.25_times_its_shortest_A": {"Ir": [2.11, 2.11]}, "percent_of_the_conductance": 0.9}, "percent_of_the_conductance_by_layer_from_the_top": [["Ir2", 17.7], ["Ir2", 14.6], ["Ir2", 15.7], ["Ir2", 15.2], ["Ir2", 16.2], ["Ir2", 19.6]]}, "structure_in_r²SCAN": {"repeat_A": [[2.724, 2.724, 0.0], [-2.724, 2.724, 0.0]], "currents'_directions": {"[011]": [1.0, 0.0, 0.0], "[001]": [0.707, 0.707, 0.0]}, "atoms_A": [["Ir", 1.449, 1.362, 7.499], ["Ir", 0.082, 0.004, 9.32], ["Ir", 1.441, 1.362, 11.258], ["Ir", 0.082, -0.007, 13.197], ["Ir", 1.453, 1.362, 15.125], ["Ir", 0.082, -0.06, 16.983], ["Ir", 1.439, 4.086, 7.499], ["Ir", 0.082, 2.72, 9.32], ["Ir", 1.446, 4.086, 11.258], ["Ir", 0.082, 2.731, 13.197], ["Ir", 1.435, 4.086, 15.125], ["Ir", 0.082, 2.785, 16.983], ["F", 0.082, 1.362, 18.544]]}, "run_times": ["r²SCAN relaxation of a bulk crystal, in VASP, 2 runs (1 atoms): 13 to 29 s each on 16 vCPUs (AMD EPYC).", "r²SCAN bands of a bulk crystal, in VASP (1 atoms): 200 s on 16 vCPUs (AMD EPYC).", "PBEsol relaxation of a bulk crystal, in VASP, 2 runs (1 atoms): 6 to 26 s each on 16 vCPUs (AMD EPYC).", "PBEsol bands of a bulk crystal, in VASP (1 atoms): 95 s on 16 vCPUs (AMD EPYC).", "RPBE relaxation of a bulk crystal, in VASP, 2 runs (1 atoms): 7 to 15 s each on 16 vCPUs (AMD EPYC).", "RPBE bands of a bulk crystal, in VASP (1 atoms): 379 s on 16 vCPUs (AMD EPYC).", "PBEsol bands with spin–orbit coupling of a bulk crystal, in VASP (1 atoms): 740 s on 16 vCPUs (AMD EPYC).", "PBEsol relaxation of a film, in VASP, 10 runs (6 to 13 atoms): 44 to 1,634 s each on 16 vCPUs (AMD EPYC, Intel Xeon).", "r²SCAN relaxation of a film, in VASP, 3 runs (6 to 13 atoms): 175 to 2,044 s each on 16 vCPUs (AMD EPYC, Intel Xeon).", "r²SCAN single point of a film, in VASP, 7 runs (6 to 13 atoms): 56 to 1,701 s each on 16 vCPUs (AMD EPYC, Intel Xeon).", "r²SCAN bands of a film, in VASP, 2 runs (6 to 13 atoms): 1,332 to 16,687 s each on 16 vCPUs (AMD EPYC, Intel Xeon).", "r²SCAN single point of a bulk crystal, in VASP (1 atoms): 42 s on 16 vCPUs (Intel Xeon).", "PBEsol bands of a film, in VASP, 2 runs (6 to 13 atoms): 615 to 3,944 s each on 16 vCPUs (Intel Xeon).", "PBEsol single point of a bulk crystal, in VASP (1 atoms): 30 s on 16 vCPUs (Intel Xeon).", "RPBE bands of a film, in VASP, 2 runs (6 to 13 atoms): 696 to 3,856 s each on 16 vCPUs (AMD EPYC).", "RPBE single point of a bulk crystal, in VASP (1 atoms): 15 s on 16 vCPUs (AMD EPYC).", "PBEsol bands with spin–orbit coupling of a film, in VASP, 2 runs (6 to 13 atoms): 2,746 to 31,881 s each on 16 vCPUs (AMD EPYC).", "r²SCAN relaxation of a molecule, in VASP, 2 runs (2 atoms): 22 to 31 s each on 16 vCPUs (AMD EPYC).", "r²SCAN single point of a molecule, in VASP (2 atoms): 42 s on 16 vCPUs (AMD EPYC).", "PBEsol single point of a film, in VASP (6 atoms): 33 s on 16 vCPUs (AMD EPYC).", "PBEsol relaxation of a molecule, in VASP, 2 runs (2 atoms): 6 to 47 s each on 16 vCPUs (AMD EPYC).", "PBEsol single point of a molecule, in VASP (2 atoms): 12 s on 16 vCPUs (AMD EPYC).", "RPBE single point of a film, in VASP (6 atoms): 39 s on 16 vCPUs (AMD EPYC).", "RPBE relaxation of a molecule, in VASP, 2 runs (2 atoms): 8 to 17 s each on 16 vCPUs (AMD EPYC).", "RPBE single point of a molecule, in VASP (2 atoms): 12 s on 16 vCPUs (AMD EPYC)."]}